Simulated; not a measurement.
{"formula": "Y6RhAs2", "space_group": "P-62m", "property": "orbital make-up of the electronic states", "method": {"name": "r²SCAN+rVV10, with Löwdin's projections of the states", "program": "our DFT code", "known_error": "In our tests on 61 crystals, our DFT code and VASP agreed within 0.05 eV on a centre and 1 point on a share nine times in ten, but another choice of orbitals often changes a share by 10 to 60% of itself, and typically moves a centre by 0.1 eV, or by 0.3 for an early metal's d and 0.7 for a metal's p."}, "notes": ["Our DFT code projects the states on free atoms' orbitals, made orthogonal by Löwdin's method, and our own script averages over energy, so counts and shares are approximate.", "A shell's centre is the mean energy of the middle 80% of its filled states, over all its element's atoms, and its marks are the means around their 10% and 90% points. Its count includes its share of the bonds, so a formally empty shell has one too.", "Energies are from the Fermi level, and states are counted down to −12 eV, or −17 for Y 4d, As 4s and As 4p. A shell may have gaps between its marks, so its centre is a mean and needn't be a level. Weight in a distant band can pull a mark far out, and the centre too.", "Densities of states are of both spins, and are converged to about 5%, except beside narrow peaks and in dips. Those at the Fermi level are averaged over about 0.1 eV, so beside a steep edge they take in its tail.", "The rest of the states lies in shells that aren't named, such as most elements' outer s, or in no orbital, as between the atoms. Most metals' empty p shells aren't projected on, so their neighbours' counts and shares take in part of that weight.", "The d shell of Y is wide enough to take in part of the neighbours' states, so its weight in the filled states and at the Fermi level can be too high.", "The remaining notes are on the crystal's structure and ground state.", "r²SCAN+rVV10 can give a metal moments that are too large, or that the real one lacks, and can choose the wrong order."], "values": {"filled_shells": {"Y 4d": {"electrons_per_atom": 2.0, "centre_eV": -1.99, "lower_mark_eV": -5.0, "upper_mark_eV": -0.4}, "Rh 4d": {"electrons_per_atom": 8.3, "centre_eV": -2.74, "lower_mark_eV": -3.3, "upper_mark_eV": -2.1}, "As 4s": {"electrons_per_atom": 1.5, "centre_eV": -11.3, "lower_mark_eV": -11.6, "upper_mark_eV": -10.4}, "As 4p": {"electrons_per_atom": 3.9, "centre_eV": -3.39, "lower_mark_eV": -4.5, "upper_mark_eV": -1.9}}, "states_at_the_fermi_level_per_eV_per_atom": 0.4, "mean_states_per_eV_per_atom_in_ranges_from_the_fermi_level": {"−1.5 to 0 eV": 0.63, "−0.3 to 0 eV": 0.37, "0 to 0.3 eV": 0.8, "0 to 1.5 eV": 0.85}, "shares_at_the_fermi_level_percent": {"Y 4d": 80, "Rh 4d": 5, "As 4p": 3, "As 4s": 1, "the rest": 12}, "states_at_the_fermi_level_per_eV_per_atom_of_its_element": {"Y 4d": 0.48, "Rh 4d": 0.17, "As 4s": 0.01, "As 4p": 0.047}}, "structure": {"cell": {"a": 7.964, "c": 4.063}, "sites": [["Y", "3f", 0.4096, 0, 0], ["Y", "3g", 0.7509, 0, 0.5], ["Rh", "1a", 0, 0, 0], ["As", "2d", "1/3", "2/3", 0.5]], "relaxed_in": "r²SCAN+rVV10", "starting_structure": "a calculated one from the Alexandria database"}, "ground_state": {"method": "r²SCAN+rVV10", "program": "our DFT code", "energy_above_hull_meV_per_atom": 86, "magnetic_order": "ferromagnetic"}, "notes_on_the_results": {"notes": ["Within 1.5 eV of the Fermi level the density of states, per eV and atom and averaged over about 0.1 eV, is highest (1.31) at +0.35 eV. It stays above half of that from +0.12 to +1.38 eV. Within 1.5 eV of the Fermi level it is lowest (0.34) at −0.10 eV."]}, "run_times": {"this_property": ["Our DFT code, r²SCAN+rVV10 single point with density of states (9 atoms, 225 k-points, 1,600-point k-mesh for the density of states, spin-polarised): 68 s on 16 vCPUs (AMD EPYC)."]}}